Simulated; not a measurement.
{"formula": "Eu2Ni12P7", "space_group": "P-6", "property": "Bader charges", "method": {"name": "r²SCAN, with Bader's analysis of the density", "program": "our DFT code", "known_error": "In our tests on over 100 crystals, our DFT code's and VASP's mean charges of an element differed by 0.01 e in the median, and by about 0.3 e at most, in perchlorates, where our DFT code's match a calculation with all the electrons."}, "notes": ["Sites are numbered by element in the order of the structure's list, and are given only where an element's atoms differ by 0.05 e or more.", "A Bader charge is not an oxidation state: in a salt it's usually smaller, and in an alloy it also counts how the atoms share the space.", "Our own script averages the atoms' charges, and gives any maximum of the density on a bond between two like atoms of a non-metal or metalloid to those atoms.", "Electrons between the atoms, as in an electride, count as an atom's unless the density has a maximum there.", "The remaining notes are on the crystal's structure and ground state.", "r²SCAN puts Eu's filled 4f levels too high, which narrows the gap of a compound of divalent Eu or closes it, and its volume can be 5% too small. It also binds trivalent Eu too weakly, by about 0.6 eV for each Eu atom beyond its usual error, in our test against measurement.", "r²SCAN can choose the wrong magnetic order in a metal."], "values": {"mean_charges_e": {"Eu": 1.34, "Ni": 0.13, "P": -0.61}, "charges_of_unlike_sites_e": {"Ni1": 0.06, "Ni2": 0.09, "Ni3": 0.06, "Ni4": 0.31, "P1": -0.36, "P2": -0.63, "P3": -0.66}, "mean_basin_volumes_Å3": {"Eu": 15.9, "Ni": 10.7, "P": 14.6}}, "structure": {"cell": {"a": 9.049, "c": 3.69}, "sites": [["Eu", "1a", 0, 0, 0], ["Eu", "1d", "1/3", "2/3", 0.5], ["Ni", "3j", 0.0965, 0.391, 0], ["Ni", "3j", 0.3948, 0.2128, 0], ["Ni", "3k", 0.0457, 0.7599, 0.5], ["Ni", "3k", 0.5482, 0.1242, 0.5], ["P", "1e", "2/3", "1/3", 0], ["P", "3j", 0.073, 0.6307, 0], ["P", "3k", 0.2664, 0.0381, 0.5]], "relaxed_in": "r²SCAN", "starting_structure": "a calculated one from the Materials Project"}, "ground_state": {"method": "r²SCAN", "program": "our DFT code", "energy_above_hull_meV_per_atom": 47, "magnetic_order": "ferrimagnetic", "kind_of_order_is_decided_in_this_method": false}, "notes_on_the_results": {"notes": ["The remaining notes are on the crystal's structure and ground state.", "Its opposed Eu moments are equal, as in an antiferromagnet, and it counts as ferrimagnetic only because no symmetry relates their sites."]}, "run_times": {"this_property": ["Our DFT code, r²SCAN single point with Bader charges (21 atoms, 504 k-points, spin-polarised): 4.1 min on 16 vCPUs (Intel Xeon)."]}}